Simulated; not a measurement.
{"material": "V₃Sn on Ge(001)", "family": "metallic compounds on silicon and germanium", "design": {"semiconductor": "Ge", "face": "(001)", "contact": "V3Sn"}, "name": "V₃Sn on Ge(001)", "semiconductor": "Ge", "semiconductor_face": "(001)", "contact": "V3Sn", "contact_structure": "relaxed from COD 1540204", "contact_space_group": "Pm-3n", "spin": "none, so any magnetic order is left out", "terminating_element": null, "segregated_element": null, "method": "Periodic cells of alternating semiconductor and contact, each with two interfaces and its own orientation of the contact, which takes the strain. The learned potential PET-MAD chose each cell's endings and arrangement. Our DFT code then relaxed all but the semiconductor's middle in r²SCAN (PAW, 480 eV). A barrier joins r²SCAN's Fermi level to the bulk's HSE06 band edges through the electrostatic potential in that middle, with spin–orbit coupling in the valence edge. It and the interface energy are means of the cell's two interfaces. The interface energy is against the bulk semiconductor and the strained contact, whose strain energy is the learned potential's, at the chemical potentials given, which are in the middle of any range that is left free, and against the pure element for any added atoms. That with no reservoir has each cell at the potentials that favour it least, of those that the two crystals allow. A relaxation has settled once its forces are under 0.12 eV/Å and the next step promises under 0.03 eV, or once they are under 0.35 eV/Å and two steps have gained under 0.03 eV.", "check_against_measurements": {"summary": "This method failed its comparison with measurements on such contacts. Against published barriers of 12 compound contacts on Si and Ge, half of them sputtered nitrides and most with one reading, it was 0.30 eV off (root mean square). The difference between two contacts was 0.36 eV off, which is worse than the 0.26 eV of predicting none, and had the right sign in only 7 of 18 pairs that differ by 0.2 eV or more. Three of the nitrides, including the worst miss, had an amorphous layer at the interface, which the calculation lacks, but it fails without them too. SiGe and interface energies are unchecked. So these values are this method's, and aren't known to be a real contact's.", "properties": {}}, "known_limit": "In the comparison with measurements, six of the seven contacts on Ge whose electron barriers were calculated under 0.35 eV measure 0.49 to 0.60 eV. So a low calculated electron barrier on Ge, or a high one for holes, is probably not a real contact's.", "notes": ["with one cell, the barrier is that of the arrangement found, and another search could give a different one", "every interface is clean and at 0 K; the search lets the outer 3 to 4 Å of each crystal mix, which for a reactive metal can take up most or all of the contact, as that may be only 11 Å thick", "the search is short and can miss the lowest arrangement, and the barriers have no image lowering or band bending", "the k-mesh is shifted to leave out the zone's centre, so states at a band's very edge aren't sampled; a negative barrier means that the Fermi level lies in the band, and its size is rough", "VASP supplied the band edges' small steps from the k-mesh to the true extrema, and the spin–orbit shift"], "electron_barrier_eV": 0.57, "hole_barrier_eV": 0.08, "hse06_band_gap_eV": 0.65, "interface_energy_J_per_m2": 0.46, "interface_energy_with_no_reservoir_J_per_m2": 0.62, "values_are": "means over the cells", "cells_without_a_result": 0, "barrier_standard_error_eV": 0.14, "barrier_standard_error_is": "from the 0.14 eV by which such a contact's cells usually scatter", "chemical_potentials_against_the_elements_eV": {"Ge": 0.0, "V": -0.09, "Sn": -0.27}, "cells": [{"contact_face": "(110)", "contact_strains_percent": [-0.4, -6.1], "area_angstrom2": 96.6, "formula": "Ge96Sn18V75", "electron_barrier_eV": 0.57, "hole_barrier_eV": 0.08, "interface_energy_J_per_m2": 0.46, "depth_of_the_deepest_atom_whose_bonding_differs_from_the_bulks_angstrom": 4.3, "k_mesh": [4, 2, 1], "largest_force_eV_per_angstrom": 0.106, "relaxation_settled": true, "thickest_mixed_layer_angstrom": 0.9, "contact_atoms": 93, "contact_atoms_over_3.6_angstrom_from_the_semiconductors": 54, "structure_from_the_learned_potential": {"lattice_angstrom": [[8.027, 0.0, 0.0], [0.0, 12.04, 0.0], [-0.275, -4.086, 35.926]], "species": ["Sn", "Sn", "Sn", "Sn", "Sn", "Sn", "V", "V", "V", "V", "V", "V", "V", "V", "V", "V", "V", "V", "V", "V", "V", "V", "V", "V", "Ge", "Ge", "Ge", "Ge", "Ge", "Ge", "V", "Ge", "Ge", "Ge", "Ge", "Ge", "Ge", "Ge", "Ge", "Ge", "Ge", "Ge", "Ge", "Ge", "Ge", "Ge", "Ge", "Ge", "Ge", "Ge", "Ge", "Ge", "Ge", "Ge", "Ge", "Ge", "Ge", "Ge", "Ge", "Ge", "Ge", "Ge", "Ge", "Ge", "Ge", "Ge", "Ge", "Ge", "Ge", "Ge", "Ge", "Ge", "Ge", "Ge", "Ge", "Ge", "Ge", "Ge", "Ge", "Ge", "Ge", "Ge", "Ge", "Ge", "Ge", "Ge", "Ge", "Ge", "Ge", "Ge", "Ge", "Ge", "Ge", "Ge", "Ge", "Ge", "Ge", "Ge", "Ge", "Ge", "Ge", "Ge", "Ge", "Ge", "Ge", "Ge", "Ge", "Ge", "Ge", "Ge", "Ge", "Ge", "Ge", "Ge", "Ge", "V", "V", "Ge", "Ge", "Ge", "Ge", "Ge", "Ge", "V", "V", "V", "V", "V", "V", "V", "V", "V", "V", "V", "V", "V", "V", "V", "V", "V", "V", "Sn", "Sn", "Sn", "Sn", "Sn", "Sn", "V", "V", "V", "V", "V", "V", "V", "V", "V", "V", "V", "V", "V", "V", "V", "V", "V", "V", "Sn", "Sn", "Sn", "Sn", "Sn", "Sn", "V", "V", "V", "V", "V", "V", "V", "V", "V", "V", "V", "V", "V", "V", "V", "V", "V", "V"], "cartesian_positions_angstrom": [[2.248, 8.11, -13.643], [6.298, 8.121, -13.613], [0.845, 4.027, -13.536], [7.67, 0.114, -13.52], [3.556, 0.063, -13.478], [4.966, 4.08, -13.465], [2.852, 5.6, -12.724], [0.272, 6.573, -12.702], [5.672, 10.609, -12.646], [0.253, 9.63, -12.606], [5.562, 1.571, -12.485], [2.952, 2.565, -12.486], [4.264, 8.099, -11.9], [0.24, 2.072, -11.735], [2.912, 10.056, -11.787], [5.636, 6.149, -11.787], [1.592, 0.038, -11.486], [6.918, 4.105, -11.502], [1.761, 7.652, -10.962], [1.51, 4.536, -10.916], [7.038, 11.601, -10.892], [6.764, 8.512, -10.88], [4.184, 0.606, -10.82], [4.394, 3.587, -10.753], [3.541, 5.951, -10.347], [7.809, 6.212, -10.301], [4.971, 10.224, -10.274], [0.831, 9.949, -10.168], [6.324, 1.989, -10.097], [2.217, 2.178, -10.095], [4.104, 8.136, -9.505], [2.0, 11.961, -8.824], [6.092, 4.564, -8.753], [6.102, 0.021, -8.553], [6.185, 7.198, -8.561], [1.984, 4.115, -8.498], [1.787, 8.218, -8.482], [4.004, 0.011, -7.228], [4.069, 4.057, -7.205], [0.098, 0.032, -7.129], [7.958, 3.977, -7.132], [4.001, 8.056, -7.059], [7.936, 7.949, -6.983], [4.021, 2.031, -5.754], [4.002, 6.018, -5.684], [4.022, 10.084, -5.696], [-0.004, 2.01, -5.674], [0.021, 5.936, -5.633], [-0.015, 10.042, -5.694], [6.02, 10.033, -4.257], [6.02, 2.007, -4.257], [6.02, 6.02, -4.257], [2.007, 10.033, -4.257], [2.007, 2.007, -4.257], [2.007, 6.02, -4.257], [6.02, 12.04, -2.838], [6.02, 4.013, -2.838], [6.02, 8.027, -2.838], [2.007, 12.04, -2.838], [2.007, 4.013, -2.838], [2.007, 8.027, -2.838], [0.0, 8.027, -1.419], [0.0, 0.0, -1.419], [0.0, 4.013, -1.419], [4.013, 8.027, -1.419], [4.013, 0.0, -1.419], [4.013, 4.013, -1.419], [0.0, 10.033, 0.0], [0.0, 2.007, 0.0], [0.0, 6.02, 0.0], [4.013, 10.033, 0.0], [4.013, 2.007, 0.0], [4.013, 6.02, 0.0], [2.007, 6.02, 1.419], [2.007, 10.033, 1.419], [2.007, 2.007, 1.419], [6.02, 6.02, 1.419], [6.02, 10.033, 1.419], [6.02, 2.007, 1.419], [2.007, 8.027, 2.838], [2.007, 12.04, 2.838], [2.007, 4.013, 2.838], [6.02, 8.027, 2.838], [6.02, 12.04, 2.838], [6.02, 4.013, 2.838], [4.013, 4.013, 4.257], [4.013, 8.027, 4.257], [4.013, 0.0, 4.257], [8.027, 4.013, 4.257], [8.027, 8.027, 4.257], [8.027, 0.0, 4.257], [3.994, 6.004, 5.721], [4.004, 10.032, 5.602], [4.03, 2.022, 5.722], [8.033, 6.012, 5.719], [8.017, 10.032, 5.636], [8.023, 2.014, 5.719], [2.021, 10.027, 6.984], [5.983, 10.028, 6.986], [6.013, 6.002, 7.15], [2.012, 2.018, 7.158], [6.029, 2.026, 7.211], [1.996, 5.991, 7.217], [2.031, 11.978, 8.47], [5.966, 8.074, 8.471], [2.037, 8.106, 8.483], [5.966, 11.951, 8.478], [6.078, 4.049, 8.696], [1.961, 3.973, 8.711], [7.944, 11.275, 9.763], [0.05, 8.775, 9.765], [4.102, 11.308, 9.995], [3.889, 8.761, 9.999], [4.024, 4.001, 10.13], [-0.003, 3.995, 10.352], [1.916, 0.31, 11.014], [6.059, 7.716, 11.015], [0.625, 6.233, 11.629], [7.333, 1.789, 11.638], [4.646, 5.874, 11.774], [3.318, 2.148, 11.786], [2.003, 9.974, 11.882], [5.976, 10.093, 11.88], [5.11, 0.39, 12.328], [2.849, 7.624, 12.324], [5.446, 3.441, 12.426], [2.513, 4.582, 12.43], [7.908, 8.514, 12.457], [0.068, 11.552, 12.458], [7.999, 4.009, 13.01], [2.667, 0.009, 13.372], [5.304, 8.012, 13.364], [6.685, 6.044, 13.318], [1.281, 1.973, 13.323], [3.989, 10.03, 13.568], [6.659, 1.545, 14.071], [1.312, 6.475, 14.061], [4.033, 2.53, 14.148], [3.935, 5.489, 14.142], [1.283, 9.574, 14.248], [6.689, 10.489, 14.246], [6.057, 4.039, 15.059], [1.914, 3.982, 15.061], [4.696, 0.053, 15.136], [3.274, 7.965, 15.131], [0.634, 0.017, 15.146], [7.338, 8.004, 15.14], [5.3, 9.566, 16.082], [0.007, 5.58, 16.097], [2.66, 1.571, 16.09], [5.312, 6.452, 16.083], [7.964, 2.442, 16.099], [2.67, 10.492, 16.089], [2.629, 5.965, 16.857], [5.344, 2.053, 16.854], [8.001, 10.028, 16.897], [3.987, 4.011, 16.922], [6.66, 12.024, 17.014], [1.313, 8.035, 17.013], [3.952, 8.454, 17.763], [6.657, 4.461, 17.745], [1.297, 0.448, 17.784], [6.683, 7.575, 17.779], [1.319, 3.561, 17.75], [4.016, 11.611, 17.77], [0.649, 6.024, 18.744], [3.32, 2.007, 18.742], [5.965, 10.007, 18.75], [4.662, 6.023, 18.733], [7.323, 1.995, 18.744], [2.004, 10.05, 18.759], [2.675, 7.588, 19.748], [5.34, 3.578, 19.69], [-0.032, 11.569, 19.719], [2.647, 4.464, 19.678], [5.297, 0.426, 19.754], [7.996, 8.49, 19.73], [7.997, 4.008, 20.466], [2.666, 12.043, 20.568], [5.312, 8.017, 20.566], [1.293, 1.954, 20.623], [3.987, 10.028, 20.694], [6.684, 6.072, 20.622], [1.304, 6.483, 21.383], [4.007, 2.44, 21.398], [6.605, 10.453, 21.388], [4.001, 5.597, 21.39], [6.651, 1.554, 21.383], [1.363, 9.596, 21.401]]}, "structure_relaxed_in_r2scan": {"lattice_angstrom": [[8.027, 0.0, 0.0], [0.0, 12.04, 0.0], [-0.277, -4.088, 35.921]], "species": ["Sn", "Sn", "Sn", "Sn", "Sn", "Sn", "V", "V", "V", "V", "V", "V", "V", "V", "V", "V", "V", "V", "V", "V", "V", "V", "V", "V", "Ge", "Ge", "Ge", "Ge", "Ge", "Ge", "V", "Ge", "Ge", "Ge", "Ge", "Ge", "Ge", "Ge", "Ge", "Ge", "Ge", "Ge", "Ge", "Ge", "Ge", "Ge", "Ge", "Ge", "Ge", "Ge", "Ge", "Ge", "Ge", "Ge", "Ge", "Ge", "Ge", "Ge", "Ge", "Ge", "Ge", "Ge", "Ge", "Ge", "Ge", "Ge", "Ge", "Ge", "Ge", "Ge", "Ge", "Ge", "Ge", "Ge", "Ge", "Ge", "Ge", "Ge", "Ge", "Ge", "Ge", "Ge", "Ge", "Ge", "Ge", "Ge", "Ge", "Ge", "Ge", "Ge", "Ge", "Ge", "Ge", "Ge", "Ge", "Ge", "Ge", "Ge", "Ge", "Ge", "Ge", "Ge", "Ge", "Ge", "Ge", "Ge", "Ge", "Ge", "Ge", "Ge", "Ge", "Ge", "Ge", "Ge", "Ge", "V", "V", "Ge", "Ge", "Ge", "Ge", "Ge", "Ge", "V", "V", "V", "V", "V", "V", "V", "V", "V", "V", "V", "V", "V", "V", "V", "V", "V", "V", "Sn", "Sn", "Sn", "Sn", "Sn", "Sn", "V", "V", "V", "V", "V", "V", "V", "V", "V", "V", "V", "V", "V", "V", "V", "V", "V", "V", "Sn", "Sn", "Sn", "Sn", "Sn", "Sn", "V", "V", "V", "V", "V", "V", "V", "V", "V", "V", "V", "V", "V", "V", "V", "V", "V", "V"], "cartesian_positions_angstrom": [[2.265, 8.118, -13.633], [6.307, 8.125, -13.591], [0.859, 4.034, -13.549], [7.654, 0.112, -13.524], [3.545, 0.037, -13.485], [4.981, 4.096, -13.458], [2.855, 5.615, -12.701], [0.29, 6.568, -12.716], [5.669, 10.606, -12.613], [0.277, 9.649, -12.612], [5.539, 1.578, -12.524], [2.964, 2.535, -12.54], [4.269, 8.088, -11.858], [0.248, 2.081, -11.767], [2.959, 10.056, -11.757], [5.624, 6.149, -11.773], [1.584, 0.039, -11.511], [6.932, 4.108, -11.458], [1.804, 7.646, -10.965], [1.526, 4.527, -10.936], [7.032, 11.592, -10.873], [6.733, 8.484, -10.855], [4.193, 0.588, -10.808], [4.421, 3.571, -10.745], [3.55, 5.909, -10.312], [7.846, 6.222, -10.285], [5.001, 10.211, -10.22], [0.814, 9.937, -10.16], [6.333, 1.971, -10.148], [2.24, 2.184, -10.139], [4.106, 8.113, -9.499], [2.003, 11.943, -8.864], [6.079, 4.613, -8.71], [6.064, 0.04, -8.539], [6.193, 7.219, -8.544], [1.952, 4.13, -8.5], [1.782, 8.165, -8.497], [3.971, 0.023, -7.226], [4.043, 4.062, -7.207], [0.098, 0.016, -7.165], [7.942, 3.955, -7.125], [3.97, 8.083, -7.036], [7.947, 7.94, -6.976], [4.016, 2.041, -5.746], [4.002, 6.024, -5.688], [4.021, 10.101, -5.686], [-0.008, 1.985, -5.677], [0.017, 5.923, -5.631], [-0.014, 10.04, -5.697], [6.02, 10.033, -4.257], [6.02, 2.007, -4.257], [6.02, 6.02, -4.257], [2.007, 10.033, -4.257], [2.007, 2.007, -4.257], [2.007, 6.02, -4.257], [6.02, 12.04, -2.838], [6.02, 4.013, -2.838], [6.02, 8.027, -2.838], [2.007, 12.04, -2.838], [2.007, 4.013, -2.838], [2.007, 8.027, -2.838], [0.0, 8.027, -1.419], [0.0, 0.0, -1.419], [0.0, 4.013, -1.419], [4.013, 8.027, -1.419], [4.013, 0.0, -1.419], [4.013, 4.013, -1.419], [0.0, 10.033, 0.0], [0.0, 2.007, 0.0], [0.0, 6.02, 0.0], [4.013, 10.033, 0.0], [4.013, 2.007, 0.0], [4.013, 6.02, 0.0], [2.007, 6.02, 1.419], [2.007, 10.033, 1.419], [2.007, 2.007, 1.419], [6.02, 6.02, 1.419], [6.02, 10.033, 1.419], [6.02, 2.007, 1.419], [2.007, 8.027, 2.838], [2.007, 12.04, 2.838], [2.007, 4.013, 2.838], [6.02, 8.027, 2.838], [6.02, 12.04, 2.838], [6.02, 4.013, 2.838], [4.013, 4.013, 4.257], [4.013, 8.027, 4.257], [4.013, 0.0, 4.257], [8.027, 4.013, 4.257], [8.027, 8.027, 4.257], [8.027, 0.0, 4.257], [4.002, 6.002, 5.719], [4.007, 10.033, 5.602], [4.018, 2.024, 5.719], [8.026, 6.011, 5.717], [8.02, 10.033, 5.635], [8.022, 2.015, 5.717], [2.025, 10.015, 6.994], [5.988, 10.046, 6.994], [6.014, 5.997, 7.164], [2.005, 2.026, 7.166], [6.022, 2.026, 7.19], [1.996, 5.996, 7.191], [2.032, 11.972, 8.463], [5.97, 8.089, 8.463], [2.039, 8.087, 8.486], [5.965, 11.976, 8.485], [6.098, 4.027, 8.714], [1.919, 3.996, 8.718], [7.938, 11.274, 9.771], [0.061, 8.789, 9.768], [4.089, 11.321, 9.992], [3.911, 8.748, 9.995], [4.008, 4.008, 10.088], [-0.009, 4.007, 10.411], [1.891, 0.339, 11.026], [6.111, 7.676, 11.025], [0.653, 6.268, 11.637], [7.318, 1.753, 11.637], [4.64, 5.874, 11.766], [3.34, 2.152, 11.769], [2.0, 9.967, 11.88], [5.986, 10.095, 11.88], [5.074, 0.367, 12.306], [2.899, 7.653, 12.299], [5.473, 3.427, 12.397], [2.503, 4.6, 12.392], [7.914, 8.533, 12.464], [0.072, 11.529, 12.465], [8.001, 4.01, 13.051], [2.68, 0.002, 13.316], [5.3, 8.02, 13.313], [6.687, 6.043, 13.304], [1.291, 1.98, 13.298], [3.992, 10.03, 13.559], [6.67, 1.575, 14.09], [1.308, 6.446, 14.088], [4.064, 2.523, 14.126], [3.915, 5.498, 14.124], [1.258, 9.575, 14.252], [6.722, 10.49, 14.253], [6.047, 4.062, 15.065], [1.929, 3.96, 15.062], [4.705, 0.046, 15.121], [3.27, 7.974, 15.115], [0.66, 0.036, 15.145], [7.321, 7.989, 15.142], [5.298, 9.559, 16.082], [0.02, 5.569, 16.092], [2.686, 1.567, 16.103], [5.291, 6.459, 16.095], [7.955, 2.453, 16.094], [2.677, 10.498, 16.09], [2.618, 5.971, 16.824], [5.359, 2.052, 16.822], [8.002, 10.034, 16.872], [3.987, 4.015, 16.929], [6.668, 12.028, 16.996], [1.31, 8.036, 16.995], [3.941, 8.454, 17.758], [6.646, 4.455, 17.754], [1.308, 0.452, 17.783], [6.674, 7.571, 17.777], [1.331, 3.57, 17.751], [4.025, 11.613, 17.765], [0.644, 6.021, 18.738], [3.334, 2.008, 18.744], [5.968, 10.006, 18.75], [4.651, 6.027, 18.736], [7.329, 2.004, 18.742], [1.998, 10.051, 18.76], [2.668, 7.593, 19.742], [5.346, 3.586, 19.696], [-0.028, 11.584, 19.704], [2.641, 4.459, 19.675], [5.305, 0.419, 19.748], [7.984, 8.471, 19.717], [8.005, 4.011, 20.482], [2.677, 12.049, 20.572], [5.307, 8.018, 20.574], [1.302, 1.962, 20.63], [3.983, 10.027, 20.713], [6.684, 6.063, 20.631], [1.284, 6.474, 21.379], [4.008, 2.444, 21.401], [6.624, 10.462, 21.38], [4.01, 5.579, 21.389], [6.664, 1.555, 21.378], [1.346, 9.586, 21.4]]}}], "notes_on_the_results": {"notes": ["the search could add or remove atoms at the chemical potentials given, as if from a reservoir, and the interface energy includes what that gained; had the two crystals been their only source, with pure elements left over, the same cells would give 0.62 J/m², or less if those elements reacted in turn"]}, "run_times": ["structure search with the learned potential PET-MAD (189 atoms): 1,141 s on 16 vCPUs (AMD EPYC).", "r²SCAN relaxation in our DFT code (189 atoms): 214 s on 60 vCPUs (Intel Xeon).", "r²SCAN single point in our DFT code (189 atoms): 454 s on 60 vCPUs (Intel Xeon)."]}